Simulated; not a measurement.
{"material": "amorphous HfO₂", "defect": "Hf vacancy", "method": "These results are calculated by density functional theory, in the hybrid HSE06 unless a key names another functional. The film is modelled by 6 periodic cells, with no surface, which were chosen from 12 for a low energy and a wide gap. First the learned potential PET-MAD-S 1.6 quenched them from the melt at about 70 K/ps, with springs to keep hot anions from pairing. r²SCAN then aged each by keeping whichever of over 100 local disturbances lowered it, and r²SCAN+rVV10 relaxed it to zero stress. Plain r²SCAN then relaxed its atoms once more. Each site is a random Hf atom of a cell. The film only relaxes about the defect, and isn't melted or annealed with it. The search can move the defect by a bond or more, and to another place at each charge. Our plane-wave PAW DFT code relaxed each charge at fixed volume and spin, first in r²SCAN (500 eV) from distorted starts and from the neighbouring charges' structures, and then in HSE06 (450 eV) from the best of those, at Γ. Spin–orbit coupling and zero-point motion are left out. Charged cells have Kumagai and Oba's correction, and vertical levels that of Gake et al., both in our own code, with the film's dielectric constants from perturbation theory in r²SCAN, at Γ in one to three of its cells.", "known_error": "In our tests, mostly on vacancies, H and main-group guests in oxides and nitrides, a site's thermodynamic level in HSE06 moved by 0.05 eV in VASP at the same structures (root mean square), by 0.2 in a cell four times as large, and by 0.2 with 60% more starts, which moved a mean of six sites by 0.1. Most hardly moved, and a few by 1 eV or more. Those starts moved HSE06's vertical levels by 0.4 eV, and formation energies in both HSE06 and r²SCAN by 0.2, apart from two sites in Si₃N₄. Where we compared them, HSE06's gaps of such cells lay from about 1.5 eV under measured ones (SiO₂ and AlN) to about 1 over (Nb₂O₅), so whether a level near an edge is in a real film's gap isn't settled.", "check_against_measurements": "In HSE06, eleven vertical levels in amorphous oxides were 0.9 eV from measured absorption, photoemission and detrapping energies (root mean square), which misses our bar of 0.6, though an absorption also has the attraction that these leave out. The error in a change was 1.2 eV, against 2.1 for predicting none. HSE06's thermodynamic levels in two silicate glasses failed against redox potentials in melts: under 80% of pairs were in order, and changes were worse than predicting none. A melt compensates each charge and these cells don't, and the errors follow the defect's charge, by about 1 eV for each unit.", "definitions": "A level is the Fermi level at which two relaxed charges are equal in energy, whatever barrier lies between them. A vertical level keeps the atoms of its first charge, and has no attraction between electron and hole. Each method's edges are its own highest filled and lowest empty levels of the same cell with nothing added. They can be tail states, and they and the film's own traps can lie on the miscoordinated atoms that a fast quench leaves. U is the level at which a charge gains an electron less that at which it loses one. It is given only at sites where every carrier is on or beside the defect, so its mean needn't be the difference of the mean levels. A carrier counts as spread if under about half of it lies in a sphere of 15 atoms' volume. So small a cell can't hold a shallow, hydrogen-like state. A state with no unpaired electron is spin-restricted. Each method has its own state of each charge, which is the lowest that it found, except that one with a spread carrier has to be 0.7 eV lower to count, and one with a carrier trapped elsewhere 0.5 eV. Charges that weren't tried can be lower, as the film itself can trap further carriers. A bond is any contact within 0.45 Å of the covalent radii's sum that no third atom bridges at over 80°. Formation energies have the Fermi level at the method's own valence edge, and exchange atoms with hcp Hf. They leave out what the glass itself gained, where undoing the defect shows a gain. An atom's spin or share is that in its Voronoi cell.", "charges_tried": ["−2", "−3", "−4"], "site": "5 of 6", "place_angstrom": [2.11, 5.66, 0.87], "bonds_of_the_Hf_that_was_there_in_r2scan": "O at 2.01, O at 2.02, O at 2.08, O at 2.08, O at 2.14, O at 2.39 Å", "the_host_cells_atoms_by_number_of_bonds_in_r2scan": {"Hf": {"5": 1, "6": 17, "7": 16, "8": 1, "9": 1}, "O": {"2": 2, "3": 48, "4": 22}}, "structure_before_relaxing_made_from_the_r2scan_host": {"lattice_angstrom": [[11.121, 0.202, -0.323], [0.203, 11.042, -0.149], [-0.323, -0.149, 10.817]], "positions_angstrom": {"Hf1": [4.98, 5.27, 3.17], "Hf2": [10.66, 5.91, 9.07], "Hf3": [10.78, 9.32, 4.62], "Hf4": [8.72, 0.39, 9.89], "Hf5": [2.32, 7.56, 9.04], "Hf6": [1.1, 0.61, 3.82], "Hf7": [5.89, 2.84, 9.09], "Hf8": [9.4, 3.11, 7.99], "Hf9": [2.0, 3.44, 8.98], "Hf10": [10.93, 4.09, 4.29], "Hf11": [3.6, 10.79, 1.56], "Hf12": [7.27, 9.58, 3.83], "Hf13": [7.41, 6.51, 8.43], "Hf14": [3.95, 2.83, 0.96], "Hf15": [3.06, 3.45, 5.33], "Hf16": [5.07, 8.08, 0.46], "Hf17": [4.77, 7.04, 6.09], "Hf18": [9.9, 5.91, 1.85], "Hf19": [1.32, 6.04, 6.31], "Hf20": [1.15, 1.34, 0.29], "Hf21": [9.69, 2.65, 1.61], "Hf22": [2.74, 8.35, 3.7], "Hf23": [10.43, 8.99, 8.41], "Hf24": [6.66, 0.23, 1.15], "Hf25": [8.87, 1.4, 5.24], "Hf26": [3.83, 10.67, 5.91], "Hf27": [0.79, 0.04, 7.75], "Hf28": [7.2, 9.42, 6.94], "Hf29": [5.41, 1.33, 4.02], "Hf30": [8.52, 8.48, 0.38], "Hf31": [6.93, 5.32, 0.62], "Hf32": [4.43, 10.72, 9.2], "Hf33": [6.43, 3.91, 5.71], "Hf34": [0.59, 8.79, 1.26], "Hf35": [8.18, 6.65, 5.09], "O36": [8.67, 4.35, 1.07], "O37": [10.14, 7.97, 1.64], "O38": [5.57, 1.1, 10.1], "O39": [9.6, 5.77, 3.84], "O40": [1.12, 7.64, 5.08], "O41": [0.56, 7.69, 10.29], "O42": [5.56, 6.47, 1.66], "O43": [5.19, 10.17, 0.38], "O44": [9.01, 8.42, 4.2], "O45": [1.25, 2.38, 4.8], "O46": [3.94, 3.25, 9.78], "O47": [5.96, 7.8, 7.59], "O48": [0.91, 9.47, 3.23], "O49": [6.46, 4.76, 9.46], "O50": [1.7, 5.43, 9.55], "O51": [2.92, 0.15, 7.9], "O52": [0.31, 6.98, 7.92], "O53": [10.58, -0.02, 9.11], "O54": [3.12, 10.57, 3.61], "O55": [3.07, 6.75, 7.3], "O56": [9.07, 7.45, 9.44], "O57": [3.5, 6.95, 0.02], "O58": [9.49, 2.67, 3.74], "O59": [3.82, 1.52, 5.39], "O60": [0.0, 3.83, 8.78], "O61": [4.81, 3.33, 3.99], "O62": [5.56, 10.47, 4.6], "O63": [1.73, 7.18, 2.15], "O64": [0.06, 5.55, 0.54], "O65": [4.97, 1.23, 2.02], "O66": [7.13, 9.21, 1.81], "O67": [4.55, 5.03, 5.66], "O68": [10.21, 1.58, 6.78], "O69": [8.44, 3.38, 6.28], "O70": [6.57, 8.01, 5.03], "O71": [6.51, 7.24, 10.26], "O72": [10.36, 2.31, -0.39], "O73": [5.53, 10.49, 7.42], "O74": [10.8, 5.14, 6.0], "O75": [7.87, 2.03, 8.84], "O76": [2.0, 3.34, 0.27], "O77": [7.16, 0.42, 3.14], "O78": [8.53, 7.67, 6.91], "O79": [7.39, 10.06, 10.35], "O80": [1.75, 4.89, 4.66], "O81": [3.7, 8.69, 5.56], "O82": [8.36, -1.0, 8.35], "O83": [6.99, 5.67, 6.59], "O84": [2.42, 1.56, 2.18], "O85": [3.38, 4.58, 2.01], "O86": [4.05, 6.82, 4.01], "O87": [1.18, 1.61, 9.02], "O88": [6.84, 5.29, 4.09], "O89": [5.77, 3.83, 1.31], "O90": [3.92, 8.78, 2.04], "O91": [2.39, 3.99, 7.09], "O92": [8.87, 5.04, 8.53], "O93": [8.27, 1.39, 0.86], "O94": [10.12, 9.84, -0.04], "O95": [8.08, 10.58, 5.48], "O96": [11.11, 1.24, 1.8], "O97": [1.44, 9.28, 8.47], "O98": [1.82, 10.35, 0.72], "O99": [5.49, 3.0, 7.24], "O100": [10.67, 9.74, 6.53], "O101": [1.69, 10.79, 5.66], "O102": [6.91, 2.06, 5.01], "O103": [10.45, 11.26, 4.11], "O104": [3.31, 0.96, -0.1], "O105": [8.13, 6.72, 1.45], "O106": [3.96, 8.71, 9.39], "O107": [11.02, 4.19, 2.27]}}, "gap_in_hse06_ev": 5.72, "gap_in_r2scan_ev": 4.56, "levels": [{"charges": "−2/−3", "above_valence_edge_in_hse06_ev": 2.85, "below_conduction_edge_in_hse06_ev": 2.86, "above_valence_edge_in_r2scan_ev": 1.86}, {"charges": "−3/−4", "above_valence_edge_in_hse06_ev": 1.83, "below_conduction_edge_in_hse06_ev": 3.88, "above_valence_edge_in_r2scan_ev": 1.13}, {"charges": "−2/−4", "above_valence_edge_in_hse06_ev": 2.34, "below_conduction_edge_in_hse06_ev": 3.37, "above_valence_edge_in_r2scan_ev": 1.5}], "vertical_levels": [{"from_charge": "−3", "to_charge": "−4", "above_valence_edge_in_hse06_ev": 4.04, "below_conduction_edge_in_hse06_ev": 1.68}], "u_by_charge_in_hse06_ev": {"−3": -1.02}, "states_in_hse06": [{"charge": "−2", "unpaired_electrons": 0, "carriers": "on or beside the defect", "lowest_of_the_charges_tried_at_fermi_levels": "below 2.34 eV", "formation_energy_in_r2scan_ev": 14.15, "correction_included_in_hse06_ev": 1.09, "new_bonds_between_anions": ["O37–O63 at 1.44 Å"], "unpaired_electrons_tried_in_either_method": [0, 2], "starts": {"HSE06": 2, "r²SCAN": 26}, "largest_force_ev_per_angstrom": 0.033, "relaxed_positions_of_atoms_that_moved_over_0.15_angstrom": {"Hf2": [10.66, 6.08, 9.18], "Hf3": [10.9, 9.0, 4.39], "Hf4": [8.6, 0.72, 9.63], "Hf5": [2.26, 7.67, 8.95], "Hf8": [9.51, 3.55, 7.64], "Hf10": [10.75, 3.93, 4.47], "Hf12": [7.32, 9.4, 3.77], "Hf13": [7.28, 6.64, 8.46], "Hf14": [3.77, 2.8, 1.14], "Hf15": [2.9, 3.45, 5.09], "Hf16": [4.84, 8.03, 0.46], "Hf18": [10.07, 5.79, 1.98], "Hf19": [1.34, 5.82, 6.63], "Hf20": [1.11, 1.16, 0.29], "Hf22": [2.87, 8.38, 3.97], "Hf23": [10.2, 8.99, 8.04], "Hf25": [8.97, 1.02, 5.12], "Hf26": [3.9, 10.82, 5.86], "Hf28": [7.01, 9.48, 6.8], "Hf29": [5.75, 1.35, 4.07], "Hf31": [6.97, 5.45, 0.71], "Hf34": [0.96, 8.26, 1.17], "Hf35": [8.19, 6.5, 5.2], "O37": [11.41, 7.32, 2.7], "O38": [5.68, 1.02, 9.97], "O39": [9.71, 5.68, 4.05], "O40": [1.34, 7.66, 5.34], "O41": [0.36, 7.87, 9.94], "O44": [9.03, 8.19, 4.06], "O45": [1.17, 2.31, 4.68], "O47": [5.91, 7.96, 7.66], "O48": [1.15, 9.37, 3.24], "O50": [1.58, 5.57, 8.93], "O52": [-0.06, 6.97, 7.65], "O53": [10.42, -0.17, 9.13], "O54": [3.27, 10.58, 3.68], "O56": [8.93, 7.67, 9.39], "O57": [3.03, 7.33, 0.07], "O58": [9.41, 2.48, 3.74], "O59": [4.02, 1.69, 5.21], "O60": [-0.18, 3.86, 9.28], "O61": [5.87, 3.31, 3.85], "O62": [5.72, 10.48, 4.67], "O63": [1.68, 6.97, 2.68], "O64": [-0.05, 6.16, 0.67], "O67": [4.5, 4.81, 5.37], "O68": [10.1, 1.74, 6.6], "O69": [8.47, 4.26, 5.96], "O72": [10.34, 2.14, -0.31], "O73": [5.47, 10.66, 7.38], "O74": [10.93, 4.55, 6.41], "O75": [7.97, 2.37, 8.62], "O76": [1.97, 3.12, 0.31], "O77": [7.35, 0.4, 3.13], "O79": [7.81, 10.2, 10.46], "O80": [1.45, 4.89, 4.84], "O81": [3.88, 8.8, 5.7], "O82": [8.19, -0.81, 8.16], "O83": [6.57, 5.79, 6.69], "O84": [2.36, 1.37, 2.16], "O85": [3.44, 3.82, 2.95], "O88": [6.82, 5.56, 4.11], "O89": [5.54, 4.05, 1.28], "O91": [2.42, 3.79, 7.06], "O92": [8.87, 5.33, 8.43], "O93": [8.08, 1.65, 0.72], "O94": [10.24, 9.09, 1.01], "O95": [8.2, 10.33, 5.32], "O97": [1.38, 9.3, 8.21], "O98": [1.87, 10.13, 0.71], "O99": [5.54, 3.13, 7.33], "O100": [10.64, 9.83, 6.26], "O101": [1.78, 10.95, 5.64], "O102": [7.13, 1.87, 5.48], "O103": [10.54, 10.99, 3.93], "O105": [8.38, 6.81, 1.5], "O107": [10.94, 4.04, 2.35]}}, {"charge": "−3", "unpaired_electrons": 1, "carriers": "on or beside the defect", "formation_energy_in_r2scan_ev": 16.02, "correction_included_in_hse06_ev": 1.86, "atoms_with_most_spin": [{"atom": "O63", "spin": 0.77, "from_where_the_vacancy_was_made_angstrom": 2.1, "bonds": "Hf at 2.10, Hf at 2.15 Å"}, {"atom": "O37", "spin": 0.2, "from_where_the_vacancy_was_made_angstrom": 3.5, "bonds": "Hf at 2.01, Hf at 2.15, Hf at 2.17 Å"}], "other_minima": [{"uncorrected_energy_over_this_in_hse06_ev": 0.51, "unpaired_electrons": 1}, {"uncorrected_energy_over_this_in_hse06_ev": 0.71, "unpaired_electrons": 1}], "unpaired_electrons_tried_in_either_method": [1], "starts": {"HSE06": 3, "r²SCAN": 17}, "largest_force_ev_per_angstrom": 0.032, "relaxed_positions_of_atoms_that_moved_over_0.15_angstrom": {"Hf2": [10.68, 6.09, 9.21], "Hf3": [10.87, 8.93, 4.31], "Hf4": [8.62, 0.71, 9.66], "Hf6": [1.12, 0.47, 3.74], "Hf8": [9.53, 3.54, 7.66], "Hf10": [10.76, 3.91, 4.49], "Hf12": [7.25, 9.4, 3.79], "Hf13": [7.31, 6.63, 8.48], "Hf14": [3.76, 2.82, 1.14], "Hf15": [2.9, 3.45, 5.09], "Hf18": [10.07, 5.87, 2.07], "Hf19": [1.33, 5.83, 6.63], "Hf20": [1.1, 1.13, 0.27], "Hf22": [2.89, 8.37, 3.9], "Hf23": [10.28, 9.01, 8.06], "Hf25": [8.97, 0.99, 5.12], "Hf26": [3.91, 10.81, 5.83], "Hf28": [7.06, 9.46, 6.87], "Hf29": [5.76, 1.37, 4.06], "Hf31": [6.99, 5.45, 0.73], "Hf34": [0.82, 8.28, 1.28], "Hf35": [8.18, 6.51, 5.23], "O36": [8.61, 4.36, 1.27], "O37": [11.0, 7.54, 2.67], "O38": [5.69, 1.07, 9.98], "O39": [9.71, 5.67, 4.13], "O40": [1.33, 7.62, 5.29], "O41": [0.46, 7.83, 10.0], "O44": [8.92, 8.2, 4.15], "O45": [1.18, 2.31, 4.68], "O47": [5.92, 7.96, 7.71], "O48": [1.16, 9.38, 3.23], "O49": [6.52, 4.81, 9.59], "O50": [1.58, 5.55, 8.91], "O52": [-0.06, 6.97, 7.67], "O53": [10.46, -0.15, 9.21], "O56": [8.97, 7.69, 9.4], "O57": [3.36, 7.09, -0.1], "O58": [9.42, 2.47, 3.75], "O59": [4.02, 1.69, 5.2], "O60": [-0.17, 3.87, 9.31], "O61": [5.87, 3.33, 3.84], "O63": [2.06, 7.04, 2.43], "O64": [-0.09, 6.19, 0.69], "O67": [4.5, 4.81, 5.38], "O68": [10.1, 1.73, 6.59], "O69": [8.47, 4.24, 6.01], "O72": [10.35, 2.18, -0.31], "O73": [5.5, 10.66, 7.35], "O74": [10.95, 4.53, 6.43], "O75": [7.99, 2.35, 8.64], "O76": [1.96, 3.11, 0.29], "O77": [7.35, 0.39, 3.14], "O79": [7.7, 10.19, 10.4], "O80": [1.45, 4.88, 4.85], "O81": [3.86, 8.8, 5.7], "O82": [8.26, -0.8, 8.18], "O83": [6.56, 5.78, 6.72], "O84": [2.37, 1.37, 2.15], "O85": [3.44, 3.83, 2.95], "O86": [4.2, 6.84, 4.11], "O88": [6.82, 5.57, 4.15], "O89": [5.52, 4.07, 1.27], "O91": [2.43, 3.78, 7.06], "O92": [8.89, 5.32, 8.45], "O93": [8.13, 1.6, 0.74], "O94": [10.18, 9.33, 0.93], "O95": [8.12, 10.34, 5.35], "O97": [1.38, 9.3, 8.23], "O98": [1.88, 10.11, 0.74], "O99": [5.55, 3.13, 7.33], "O100": [10.63, 9.83, 6.27], "O101": [1.79, 10.96, 5.62], "O102": [7.14, 1.88, 5.47], "O103": [10.52, 10.96, 3.92], "O105": [8.39, 6.84, 1.48], "O106": [3.92, 8.83, 9.31], "O107": [10.94, 4.08, 2.39]}}, {"charge": "−4", "unpaired_electrons": 0, "lowest_of_the_charges_tried_at_fermi_levels": "above 2.34 eV", "formation_energy_in_r2scan_ev": 17.14, "correction_included_in_hse06_ev": 2.83, "other_minima": [{"uncorrected_energy_over_this_in_hse06_ev": 0.4, "unpaired_electrons": 0}], "unpaired_electrons_tried_in_either_method": [0], "starts": {"HSE06": 2, "r²SCAN": 10}, "largest_force_ev_per_angstrom": 0.031, "relaxed_positions_of_atoms_that_moved_over_0.15_angstrom": {"Hf4": [8.7, 0.5, 9.78], "Hf7": [5.97, 2.93, 9.2], "Hf8": [9.48, 3.46, 7.65], "Hf10": [10.55, 3.98, 4.49], "Hf13": [7.27, 6.58, 8.49], "Hf14": [3.81, 2.82, 1.12], "Hf15": [2.79, 3.49, 5.0], "Hf16": [4.95, 7.96, 0.44], "Hf18": [10.56, 6.27, 2.12], "Hf19": [1.24, 5.83, 6.62], "Hf22": [2.62, 8.25, 3.79], "Hf25": [8.81, 1.15, 5.02], "Hf29": [5.64, 1.38, 4.07], "Hf31": [7.01, 5.45, 0.72], "Hf34": [0.72, 8.72, 1.22], "Hf35": [8.16, 6.5, 5.23], "O36": [8.09, 3.85, 0.94], "O37": [10.12, 8.35, 1.79], "O38": [5.73, 1.06, 10.11], "O39": [9.79, 5.88, 4.12], "O42": [5.64, 6.62, 1.8], "O43": [5.25, 10.07, 0.49], "O44": [8.96, 8.28, 4.26], "O45": [1.05, 2.38, 4.66], "O47": [5.86, 7.91, 7.71], "O50": [1.56, 5.48, 8.86], "O52": [0.01, 7.06, 7.78], "O53": [10.54, 0.11, 8.94], "O57": [3.73, 6.73, -0.38], "O58": [9.24, 2.57, 3.66], "O59": [3.88, 1.66, 5.16], "O60": [-0.14, 3.73, 9.14], "O61": [5.8, 3.34, 3.83], "O63": [1.28, 7.08, 2.43], "O64": [-0.25, 5.58, 0.58], "O66": [7.3, 9.24, 1.87], "O67": [4.44, 4.84, 5.36], "O68": [10.01, 1.91, 6.39], "O69": [8.45, 4.26, 5.86], "O74": [10.85, 4.66, 6.41], "O75": [8.01, 2.22, 8.71], "O77": [7.31, 0.42, 3.26], "O78": [8.37, 7.63, 6.95], "O80": [1.36, 4.93, 4.8], "O83": [6.51, 5.77, 6.7], "O85": [3.37, 3.85, 2.96], "O88": [6.75, 5.6, 4.14], "O89": [5.37, 4.17, 1.3], "O90": [3.49, 8.63, 1.82], "O91": [2.39, 3.81, 6.99], "O92": [8.83, 5.21, 8.39], "O93": [8.41, 1.18, 0.89], "O94": [10.27, 9.75, -0.28], "O95": [8.12, 10.39, 5.45], "O99": [5.6, 3.15, 7.38], "O101": [1.76, 10.95, 5.64], "O102": [6.98, 1.9, 5.51], "O103": [10.47, 11.1, 4.0], "O105": [8.56, 6.53, 1.39], "O106": [3.88, 8.84, 9.43], "O107": [10.74, 4.23, 2.42]}}]}